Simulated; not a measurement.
{"formula": "La2CeAu2Zn2Si4", "space_group": "Immm", "property": "plasma frequency and Fermi velocity", "method": {"name": "r²SCAN", "program": "The DFT code and BoltzTraP2 26.3.1", "known_error": "In our tests on 28 metals, its plasma frequencies missed the measured ones by 13% in the median and were mostly too high, most of all in the magnets Fe and FeSn, at 1.7 and 2.6 times the measured."}, "notes": ["BoltzTraP2 interpolated the bands from 7473 irreducible k-points. The sums over the Fermi surface are at 300 K, without spin–orbit coupling. The plasma frequency is Drude's, unscreened. All electrons are taken to have one mean free path λ, which isn't calculated. Correlations that make electrons heavier are left out.", "These are the figures of the magnetic order that is given, and can change much with that order.", "Where Ce's 4f states lie at the Fermi level, their correlation can make the real velocity and plasma frequency far lower.", "The remaining notes are on the crystal's structure and ground state.", "r²SCAN leaves the 4f electron of trivalent Ce at the Fermi level, which can make an insulator a metal. A partly filled 4f shell has several states in r²SCAN, and a calculation can end in one that is up to 0.1 eV per atom above the lowest.", "r²SCAN can give a metal moments that are too large, or that the real one lacks, and can choose the wrong order."], "caution": "The crystal's structure or ground state is in some doubt; see the notes after the results.", "structure": {"cell": {"a": 4.277, "b": 4.295, "c": 25.04}, "sites": [["La", "4i", 0, 0, 0.3518], ["Ce", "2b", 0, 0.5, 0.5], ["Au", "4i", 0, 0, 0.0954], ["Zn", "4j", 0.5, 0, 0.2499], ["Si", "4i", 0, 0, 0.1945], ["Si", "4j", 0.5, 0, 0.4527]], "relaxed_in": "r²SCAN", "starting_structure": "a calculated one from the Open Quantum Materials Database"}, "values": {"plasma_frequency_eV": 2.75, "rms_fermi_velocity_1e5_m_per_s": 4.09, "resistivity_times_mean_free_path_1e-16_ohm_m2": 30.2, "lowest_plasma_frequency_eV": 1.84, "highest_plasma_frequency_eV": 3.2, "resistivity_times_mean_free_path_along_best_axis_1e-16_ohm_m2": 21.0, "resistivity_times_mean_free_path_along_worst_axis_1e-16_ohm_m2": 58.5, "spin_polarisation_of_current_percent": -6}, "ground_state": {"method": "r²SCAN", "program": "dft", "energy_above_hull_meV_per_atom": 1, "magnetic_order": "ferromagnetic", "kind_of_order_is_decided_in_this_method": false}, "notes_on_the_results": {"notes": ["The plasma frequency is 3.20 eV along a, 3.01 along b and 1.84 along c, with a root mean square of 2.75.", "The resistivity times λ is 21.0 × 10⁻¹⁶ Ω m² along a, 28.7 along b and 58.5 along c, with a harmonic mean of 30.2.", "The mean plasma frequency is 1.88 eV for the majority spin and 2.00 eV for the minority spin, which add in squares. In these sums the two spins have 0.18 and 0.18 states per eV and atom, with root-mean-square velocities of 3.92 and 4.26 × 10⁵ m/s. With one relaxation time, the current's spin polarisation is 6%, in favour of the minority spin.", "The remaining notes are on the crystal's structure and ground state.", "The magnetic order is undecided, since the lowest states are too close to rank with confidence."]}, "run_times": {"this_property": ["r²SCAN single point with band energies, 45 runs (22 atoms, 225 k-points, spin-polarised): from 3.1 min (bands at 534 k-points) to 14 min (bands at 320 k-points) on 32 vCPUs, summing to 4.0 h.", "r²SCAN single point with band energies, 12 runs (22 atoms, 225 k-points, spin-polarised): from 6.0 min (bands at 138 k-points) to 22 min (bands at 503 k-points) on 16 vCPUs, summing to 2.6 h.", "BoltzTraP2, band interpolation and Boltzmann transport, 5 runs (22 atoms, 18 bands): from 4 s (59 irreducible k-points) to 45 s (2,761 irreducible k-points) on 4 vCPUs, summing to 71 s.", "BoltzTraP2, band interpolation and Boltzmann transport (22 atoms, 18 bands, 7,473 irreducible k-points): 2.0 min on 32 vCPUs (AMD EPYC).", "Together these used 172 vCPU-hours."]}}